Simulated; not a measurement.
{"formula": "IrTe2S6", "space_group": "C2/m", "property": "orbital make-up of the electronic states", "method": {"name": "r²SCAN+rVV10, with Löwdin's projections of the states", "program": "our DFT code", "known_error": "In our tests on 61 crystals, our DFT code and VASP agreed within 0.05 eV on a centre and 1 point on a share nine times in ten, but another choice of orbitals often changes a share by 10 to 60% of itself, and typically moves a centre by 0.1 eV, or by 0.3 for an early metal's d and 0.7 for a metal's p."}, "notes": ["Our DFT code projects the states on free atoms' orbitals, made orthogonal by Löwdin's method, and our own script averages over energy, so counts and shares are approximate.", "A shell's centre is the mean energy of the middle 80% of its filled states, over all its element's atoms, and its marks are the means around their 10% and 90% points. Its count includes its share of the bonds, so a formally empty shell has one too.", "Energies are from the Fermi level, and states are counted down to −12 eV, or −17 for Te 5s, Te 5p and S 3p. A shell may have gaps between its marks, so its centre is a mean and needn't be a level. Weight in a distant band can pull a mark far out, and the centre too.", "Densities of states are of both spins, and are converged to about 5%, except beside narrow peaks and in dips. Those at the Fermi level are averaged over about 0.1 eV, so beside a steep edge they take in its tail.", "The rest of the states lies in shells that aren't named, such as most elements' outer s, or in no orbital, as between the atoms. Most metals' empty p shells aren't projected on, so their neighbours' counts and shares take in part of that weight.", "These states are calculated without spin–orbit coupling, which would split Ir 5d and Te 5p."], "values": {"filled_shells": {"Ir 5d": {"electrons_per_atom": 7.5, "centre_eV": -3.13, "lower_mark_eV": -5.9, "upper_mark_eV": -0.7}, "Te 5s": {"electrons_per_atom": 1.9, "centre_eV": -11.95, "lower_mark_eV": -15.8, "upper_mark_eV": -4.2}, "Te 5p": {"electrons_per_atom": 3.1, "centre_eV": null, "lower_mark_eV": null, "upper_mark_eV": -2.1}, "S 3p": {"electrons_per_atom": 4.4, "centre_eV": -3.29, "lower_mark_eV": -6.4, "upper_mark_eV": -0.9}}, "states_at_the_fermi_level_per_eV_per_atom": 0.2, "mean_states_per_eV_per_atom_in_ranges_from_the_fermi_level": {"−1.5 to 0 eV": 0.6, "−0.3 to 0 eV": 0.18, "0 to 0.3 eV": 0.24, "0 to 1.5 eV": 0.1}, "shares_at_the_fermi_level_percent": {"S 3p": 67, "Ir 5d": 16, "Te 5s": 10, "Te 5p": 6, "the rest": 2}, "states_at_the_fermi_level_per_eV_per_atom_of_its_element": {"Ir 5d": 0.28, "Te 5s": 0.085, "Te 5p": 0.05, "S 3p": 0.2}}, "structure": {"cell": {"a": 11.667, "b": 3.6, "c": 10.677, "beta": 113.86}, "sites": [["Ir", "2a", 0, 0, 0], ["Te", "4i", 0.3409, 0, 0.6772], ["S", "4i", 0.019, 0, 0.7896], ["S", "4i", 0.3297, 0, 0.3797], ["S", "4i", 0.3546, 0, 0.919]], "relaxed_in": "r²SCAN+rVV10", "starting_structure": "a calculated one from the Alexandria database"}, "ground_state": {"method": "r²SCAN+rVV10", "program": "our DFT code", "energy_above_hull_meV_per_atom": 82, "magnetic_order": "none"}, "notes_on_the_results": {"notes": ["Part of Te 5p lies far down, among the s bands, which pull its lower mark down to −12.8 eV, and can pull its centre too, which comes out at −5.63 eV, so neither is given as a value.", "Within 1.5 eV of the Fermi level the density of states, per eV and atom and averaged over about 0.1 eV, is highest (0.89) at the lower end of that range. Unaveraged, it is under 0.002, as in a gap or a very light band, from about +0.57 to +1.12 eV."]}, "run_times": {"this_property": ["Our DFT code, r²SCAN+rVV10 single point with density of states (9 atoms, 11×11×11 k-mesh, 20×20×20 k-mesh for the density of states): 1.8 min on 16 vCPUs (AMD EPYC)."]}}